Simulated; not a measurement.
{"formula": "(NH4)2SO4", "space_group": "Pna2_1", "property": "Bader charges", "method": {"name": "r²SCAN+rVV10, with Bader's analysis of the density", "program": "our DFT code", "known_error": "In our tests on over 100 crystals, our DFT code's and VASP's mean charges of an element differed by 0.01 e in the median, and by about 0.3 e at most, in perchlorates, where our DFT code's match a calculation with all the electrons."}, "notes": ["A Bader charge is not an oxidation state: in a salt it's usually smaller, and in an alloy it also counts how the atoms share the space.", "Our own script averages the atoms' charges, and gives any maximum of the density on a bond between two like atoms of a non-metal or metalloid to those atoms.", "The remaining notes are on the crystal's structure and ground state.", "In a crystal of molecules, the gap in r²SCAN+rVV10 was typically 35 to 45% narrower than by G₀W₀ in our tests."], "structure": {"cell": {"a": 7.87, "b": 10.392, "c": 5.876}, "sites": [["N", "4a", 0.0172, 0.1978, 0], ["N", "4a", 0.176, 0.3922, 0.4806], ["H", "4a", 0.0178, 0.2959, 0.0017], ["H", "4a", 0.0418, 0.1631, 0.1616], ["H", "4a", 0.0565, 0.3598, 0.4354], ["H", "4a", 0.1007, 0.8366, 0.4547], ["H", "4a", 0.1089, 0.1646, 0.8883], ["H", "4a", 0.1828, 0.4067, 0.6543], ["H", "4a", 0.1965, 0.4782, 0.3956], ["H", "4a", 0.2347, 0.8258, 0.9309], ["S", "4a", 0.242, 0.0746, 0.4866], ["O", "4a", 0.0582, 0.0895, 0.4466], ["O", "4a", 0.1615, 0.6547, 0.822], ["O", "4a", 0.2138, 0.6166, 0.2219], ["O", "4a", 0.2063, 0.4372, 0.9585]], "relaxed_in": "r²SCAN+rVV10", "starting_structure": "a measured one from the Crystallography Open Database"}, "values": {"mean_charges_e": {"N": -1.19, "H": 0.51, "S": 4.04, "O": -1.43}, "mean_basin_volumes_Å3": {"N": 15.2, "H": 2.5, "S": 3.5, "O": 16.6}}, "ground_state": {"method": "r²SCAN+rVV10", "program": "our DFT code", "energy_above_hull_meV_per_atom": 0, "magnetic_order": "none"}, "run_times": {"this_property": ["Our DFT code, r²SCAN+rVV10 single point with Bader charges (60 atoms, 90 k-points): 33 s on 16 vCPUs (AMD EPYC)."]}}